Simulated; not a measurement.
{"formula": "AgHg2AlSe4", "space_group": "I-42m", "property": "surface energy and band edges", "of": {"face": "(1 0 1)", "termination": "half a plane of Ag, with Se at 0.82 Å beneath it as cut"}, "method": {"name": "r²SCAN+rVV10 on a slab", "program": "dft"}, "notes": ["The cut leaves half of one plane on each side, and a face that ends in a whole plane can have very different values.", "The cut breaks 5.1 Ag–Se (2.64 Å) and 5.1 Hg–Se (2.66 Å) bonds per nm², for the two new faces together.", "The slab is bare and stoichiometric. A learned potential (PET-OMat) chose its cut and starting positions, from which r²SCAN+rVV10 relaxed it.", "The values leave out spin–orbit coupling.", "The remaining notes are on the crystal's structure and ground state.", "r²SCAN+rVV10 puts Cu's and Ag's filled d levels too high, so such a compound's gap is typically 0.6 to 1.1 eV too narrow, and can close."], "caution": "Some of these results are doubtful; see the notes after them.", "structure": {"cell": {"a": 6.065, "c": 11.549}, "sites": [["Ag", "2a", 0, 0, 0], ["Hg", "4d", 0, 0.5, 0.25], ["Al", "2b", 0, 0, 0.5], ["Se", "8i", 0.233, 0.233, 0.3857]], "relaxed_in": "r²SCAN+rVV10", "starting_structure": "a calculated one from the Alexandria database", "slab": {"atoms": 48, "thickness_A": 16.1, "surface_cell": {"a": 6.07, "b": 13.04, "gamma": 90.0}}}, "values": {"surface_energy_J_per_m2": null, "ionisation_energy_eV": null, "electron_affinity_eV": null}, "ground_state": {"method": "r²SCAN+rVV10", "program": "dft", "energy_above_hull_meV_per_atom": 17, "magnetic_order": "none"}, "notes_on_the_results": {"notes": ["More than 3.5 Å below the face, neighbouring atoms move 0.6 Å against each other as the slab relaxes, so it may no longer be a piece of this crystal. So its figures are unreliable, and none is given as a value."], "on_the_method": {"known_error": "None applies, since it gives no value."}}, "run_times": {"this_property": ["The learned potential PET-OMat, first guess at the structure, which DFT may not use (8 atoms): 15 s on 4 vCPUs (Intel Xeon).", "The learned potential PET-OMat, screening and relaxations of candidate slabs, 3 runs (at most 128 atoms): from 78 s (1 face) to 3.3 min (13 faces) on 16 vCPUs, summing to 6.1 min.", "r²SCAN+rVV10 relaxation in a fixed cell, 4 runs (cell with vacuum): from 24 s (32 atoms, 16 k-points, 2 steps) to 2.0 min (48 atoms, 8 k-points, 11 steps) on 16 vCPUs (AMD EPYC), summing to 4.2 min.", "r²SCAN+rVV10 single point, 4 runs (cell with vacuum): from 20 s (24 atoms, 25 k-points) to 47 s (48 atoms, 15 k-points) on 16 vCPUs (AMD EPYC), summing to 1.9 min.", "r²SCAN+rVV10 single point, 4 runs: from 23 s (8 atoms, 150 k-points) to 64 s (16 atoms, 105 k-points) on 4 vCPUs (AMD EPYC), summing to 2.5 min.", "r²SCAN+rVV10 single point with band energies (32 atoms, 25 k-points, bands at 16 k-points, cell with vacuum): 40 s on 16 vCPUs (AMD EPYC).", "r²SCAN+rVV10 single point with band energies, 2 runs (8 atoms, bands at 1 k-point): 9 s (75 k-points) and 12 s (5×5×5 k-mesh) on 4 vCPUs (AMD EPYC).", "HSE06 single point with band energies (8 atoms, 75 k-points, bands at 2 k-points): 49 s on 16 vCPUs (AMD EPYC).", "HSE06 single point, 2 runs: 36 s (8 atoms, 75 k-points) and 7.7 min (24 atoms, 9 k-points, cell with vacuum) on 16 vCPUs (AMD EPYC).", "Together these used 6.1 vCPU-hours.", "These runs were for 3 cuts of its faces together."]}}